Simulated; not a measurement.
{"series": "Capture at the levels of Si_Hf–Cu_i in monoclinic HfO₂", "what_changes": "the charge", "about": "These values are gathered from the members' own records, and the series may have further members that aren't given here. A pair of members is compared in the methods that have both. The methods disagree on it if two put it in opposite orders, each by more than any stated margin, and it's otherwise too close to tell if one is within that margin. Signs are counted likewise. A percentage is null where the mean size is within the margin. Agreement between methods doesn't show that they're right.", "quantities": [{"quantity": "the level above the valence band, in eV", "methods_and_checks": ["DFT, in supercells of 120 to 224 sites, with the screened hybrid HSE06, r²SCAN with 1/ε∞ of exact exchange (DD-r²SCAN), the middle-range hybrid HISS and plain r²SCAN. Each has its own band edges and its own curves, along the line between the two charges' minima. A small v is a vacancy. HSE06's levels passed their lab check, missing 55 measured ones, mostly in Si, Ge and GaN, by 0.13 eV on average (10% of the gap), while HISS's and r²SCAN's failed it. HSE06's differences within a host missed by 0.14 eV, nearly their own mean size, its only three in oxides were about 0.4 eV too shallow, and no gate oxide or silicon nitride was checked."], "members": [{"member": "(+3/+2)", "HSE06": 0.65, "DD-r²SCAN": 0.96, "HISS": 0.93, "r²SCAN": 0.35}, {"member": "(+2/+1)", "HSE06": 2.58, "DD-r²SCAN": 3.2, "HISS": 3.15, "r²SCAN": 1.78}, {"member": "(0/-1)", "HSE06": 4.47, "DD-r²SCAN": 5.07, "HISS": 5.17, "r²SCAN": 3.75}], "agreement": {"margin": 0.03, "all methods": {"on_each_member's_sign": {"disagree": 0}, "on_each_pair's_order": {"disagree": 0}}, "DD-r²SCAN against HSE06": {"on_each_member's_sign": {"disagree": 0}, "on_each_pair's_order": {"disagree": 0}, "mean_difference": 0.51, "mean_absolute_difference_as_percent_of_the_mean_size": 19.9, "mean_absolute_difference_in_changes_between_members_as_percent_of_their_mean_size": 8.1}, "HISS against HSE06": {"on_each_member's_sign": {"disagree": 0}, "on_each_pair's_order": {"disagree": 0}, "mean_difference": 0.517, "mean_absolute_difference_as_percent_of_the_mean_size": 20.1, "mean_absolute_difference_in_changes_between_members_as_percent_of_their_mean_size": 11.0}, "r²SCAN against HSE06": {"on_each_member's_sign": {"disagree": 0}, "on_each_pair's_order": {"disagree": 0}, "mean_difference": -0.607, "mean_absolute_difference_as_percent_of_the_mean_size": 23.6, "mean_absolute_difference_in_changes_between_members_as_percent_of_their_mean_size": 13.1}}}, {"quantity": "the mean of the two charges' relaxation energies, in eV", "methods_and_checks": ["DFT, in supercells of 120 to 224 sites, with the screened hybrid HSE06, r²SCAN with 1/ε∞ of exact exchange (DD-r²SCAN), the middle-range hybrid HISS and plain r²SCAN. Each has its own band edges and its own curves, along the line between the two charges' minima. A small v is a vacancy. These missed their lab check: 20 in HSE06, mostly in GaN, were too large by 0.17 eV on average (53% of their mean), as an offset and not a factor, though changes within a host were good to 28%."], "members": [{"member": "(+3/+2)", "HSE06": 1.17, "DD-r²SCAN": 1.21, "HISS": 1.31, "r²SCAN": 0.96}, {"member": "(+2/+1)", "HSE06": 1.55, "DD-r²SCAN": 1.62, "HISS": 1.65, "r²SCAN": 1.45}, {"member": "(0/-1)", "HSE06": 0.99, "DD-r²SCAN": 1.02, "HISS": 1.08, "r²SCAN": 0.88}], "agreement": {"margin": 0.03, "all methods": {"on_each_member's_sign": {"disagree": 0}, "on_each_pair's_order": {"disagree": 0}}, "DD-r²SCAN against HSE06": {"on_each_member's_sign": {"disagree": 0}, "on_each_pair's_order": {"disagree": 0}, "mean_difference": 0.0467, "mean_absolute_difference_as_percent_of_the_mean_size": 3.8, "mean_absolute_difference_in_changes_between_members_as_percent_of_their_mean_size": 7.1}, "HISS against HSE06": {"on_each_member's_sign": {"disagree": 0}, "on_each_pair's_order": {"disagree": 0}, "mean_absolute_difference_as_percent_of_the_mean_size": 8.9, "mean_absolute_difference_in_changes_between_members_as_percent_of_their_mean_size": 8.9}, "r²SCAN against HSE06": {"on_each_member's_sign": {"disagree": 0}, "on_each_pair's_order": {"disagree": 0}, "mean_difference": -0.14, "mean_absolute_difference_as_percent_of_the_mean_size": 11.3, "mean_absolute_difference_in_changes_between_members_as_percent_of_their_mean_size": 19.6}}}, {"quantity": "the classical barrier to capturing an electron, in eV, where the level is in the gap and the curves give one under 2.5", "methods_and_checks": ["DFT, in supercells of 120 to 224 sites, with the screened hybrid HSE06, r²SCAN with 1/ε∞ of exact exchange (DD-r²SCAN), the middle-range hybrid HISS and plain r²SCAN. Each has its own band edges and its own curves, along the line between the two charges' minima. A small v is a vacancy. These missed their lab check: half of 16 in HSE06 were 0.12 to 2.3 eV where the measured activation energy is under 0.09, so a high one doesn't show that the real capture is slow."], "members": [{"member": "(+3/+2)", "note": "HSE06's is over 2.5."}, {"member": "(+2/+1)"}, {"member": "(0/-1)", "HSE06": 0.03, "HISS": 0.04, "r²SCAN": 0.0}]}, {"quantity": "the classical barrier to capturing a hole, in eV, where the level is in the gap and the curves give one under 2.5", "methods_and_checks": ["DFT, in supercells of 120 to 224 sites, with the screened hybrid HSE06, r²SCAN with 1/ε∞ of exact exchange (DD-r²SCAN), the middle-range hybrid HISS and plain r²SCAN. Each has its own band edges and its own curves, along the line between the two charges' minima. A small v is a vacancy. These missed their lab check: half of 16 in HSE06 were 0.12 to 2.3 eV where the measured activation energy is under 0.09, so a high one doesn't show that the real capture is slow."], "members": [{"member": "(+3/+2)", "HSE06": 0.05, "DD-r²SCAN": 0.01, "HISS": 0.02, "r²SCAN": 0.09}, {"member": "(+2/+1)", "note": "HSE06's, DD-r²SCAN's, HISS's and r²SCAN's rest on an extended curve.", "r²SCAN": 0.02}, {"member": "(0/-1)", "note": "HSE06's is over 2.5."}]}]}